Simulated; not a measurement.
{"formula": "Zr6CrBi2", "space_group": "P-62m", "property": "magnetic moments under pressure", "method": {"name": "r²SCAN, from cells of slightly less and more volume with the shape and atoms relaxed, at 0 K", "program": "dft", "known_error": "In our tests of r²SCAN on three strongly magnetic metals, the net moment's fall with pressure was within 12% of the measured one in two of them, but three times too small in YFe₂, and in 29 crystals whose d ln m/d ln V was 1 or more, another meta-GGA found no magnetic order in half, and typically differed by a factor of two in the rest."}, "notes": ["The values leave out spin–orbit coupling.", "The remaining notes are on the crystal's structure and ground state.", "r²SCAN puts the magnetic metals Cr, Fe and Co too low in energy beside many of their compounds, so one that has been made can seem unstable, most of all where that element is among its competing phases.", "r²SCAN can give a metal moments that are too large, or that the real one lacks, and can choose the wrong order."], "caution": "The crystal's structure or ground state is in some doubt; see the notes after the results.", "structure": {"cell": {"a": 7.868, "c": 3.831}, "sites": [["Zr", "3f", 0.3942, 0, 0], ["Zr", "3g", 0.7606, 0, 0.5], ["Cr", "1a", 0, 0, 0], ["Bi", "2d", "1/3", "2/3", 0.5]], "relaxed_in": "r²SCAN", "starting_structure": "a calculated one from the Open Quantum Materials Database"}, "values": {"log_moment_slope_with_log_volume": 1.85, "hydrostatic_bulk_modulus_GPa": 96.2}, "ground_state": {"method": "r²SCAN", "program": "dft", "energy_above_hull_meV_per_atom": 4, "magnetic_order": "ferromagnetic", "kind_of_order_is_decided_in_this_method": false}, "notes_on_the_results": {"notes": ["With 2% less and more volume (steps of 0.02 in ln V), and the shape and atoms relaxed, in the same magnetic order, the pressure changes by +1.99 and −1.86 GPa, which is a bulk modulus of 96.2 GPa. Each 1% of volume changes a by 0.22% and c by 0.55%.", "The integral of the spin density's size, which is 0.49 μB per atom, changes by −3.88% when squeezed and by +3.54% when stretched, so d ln m/d ln V is 1.85. The net moment changes by −0.120 and +0.099 μB per formula unit.", "The remaining notes are on the crystal's structure and ground state.", "The magnetic order is undecided, since the lowest states are too close to rank with confidence."]}, "run_times": {"this_property": ["r²SCAN relaxation in a fixed cell, 7 runs (9 atoms, 637 k-points, spin-polarised): from 18 s (2 steps) to 46 s (4 steps) on 16 vCPUs (AMD EPYC), summing to 4.0 min."]}}